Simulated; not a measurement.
{"formula": "C4H6NO5Rh", "space_group": "P2_1/c", "property": "band gap", "method": {"name": "HSE06, without phonons or spin–orbit coupling, but for the values that name the coupling", "program": "dft", "known_error": ""}, "notes": ["In our tests on eight semiconductors of Ru or Ir, HSE06's gaps were 0.3 eV wider than measured on average, and r²SCAN's were the nearer in six.", "Coordinates of k are in the reciprocal axes of the conventional cell."], "structure": {"cell": {"a": 8.019, "b": 11.106, "c": 9.055, "beta": 122.05}, "sites": [["N", "4e", 0.227, 0.0833, 0.1082], ["H", "4e", -0.0082, 0.1761, 0.5191], ["H", "4e", 0.0681, 0.0605, 0.6793], ["H", "4e", 0.1039, 0.661, 0.2887], ["H", "4e", 0.1944, 0.1982, 0.7378], ["H", "4e", 0.2356, 0.6403, 0.52], ["H", "4e", 0.347, 0.6008, 0.4031], ["Rh", "4e", 0.3803, 0.0275, 0.3441], ["C", "4e", 0.1177, 0.1338, 0.6315], ["C", "4e", 0.2471, 0.6647, 0.4092], ["C", "4e", 0.2568, 0.0857, 0.5835], ["C", "4e", 0.3344, 0.7124, 0.9381], ["O", "4e", 0.2032, 0.0923, 0.424], ["O", "4e", 0.2614, 0.6406, 0.8092], ["O", "4e", 0.2999, 0.134, 0.0443], ["O", "4e", 0.4169, 0.0406, 0.7045], ["O", "4e", 0.4766, 0.6886, 0.0913]], "relaxed_in": "r²SCAN+rVV10", "starting_structure": "a measured one from the Crystallography Open Database"}, "values": {"band_gap_eV": 2.4, "gap_type": "direct", "valence_top_at": "Γ", "conduction_bottom_at": "Γ", "least_direct_gap_eV": 2.4, "band_gap_with_spin_orbit_eV": 2.4}, "ground_state": {"method": "r²SCAN+rVV10", "program": "dft", "energy_above_hull_meV_per_atom": 272, "band_gap_eV": 1.38, "magnetic_order": "none"}, "notes_on_the_results": {"notes": ["The conduction bands are as low at a point near k = (0, 0, 0.33), to within 0.01 eV.", "Spin–orbit coupling doesn't change the gap in r²SCAN on this structure, and so is taken not to change HSE06's.", "The remaining notes are on the crystal's structure and ground state.", "Its volume ends 6% smaller than in the measured structure from which it began. The calculation leaves out thermal and zero-point expansion."]}, "run_times": {"this_property": ["HSE06 single point with band energies (68 atoms, 3×3×3 k-mesh, bands at 7 k-points): 73 s on 32 vCPUs (Intel Xeon).", "r²SCAN single point, 2 runs (68 atoms): 15 s (16 k-points) and 33 s (60 k-points) on 16 vCPUs (Intel Xeon).", "r²SCAN single point with band energies, 2 runs (68 atoms, 16 k-points): 18 s (bands at 6 k-points) and 54 s (bands at 69 k-points) on 16 vCPUs (Intel Xeon).", "r²SCAN+SOC single point with band energies (68 atoms, 16 k-points, with a search for the band edges over many further k-points): 65 s on 16 vCPUs (Intel Xeon).", "Together these used 88 vCPU-minutes.", "Of these, the runs added for a study of the band edges with spin–orbit coupling (methods run: r²SCAN, r²SCAN+SOC) used 49 vCPU-minutes.", "A calculation may also rest on runs that weren't added for it."]}}